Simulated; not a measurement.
{"formula": "Ca4Ni3C5", "space_group": "C2/m", "property": "Bader charges", "method": {"name": "r²SCAN, with Bader's analysis of the density", "program": "our DFT code", "known_error": "In our tests on over 100 crystals, our DFT code's and VASP's mean charges of an element differed by 0.01 e in the median, and by about 0.3 e at most, in perchlorates, where our DFT code's match a calculation with all the electrons."}, "notes": ["Sites are numbered by element in the order of the structure's list, and are given only where an element's atoms differ by 0.05 e or more.", "A Bader charge is not an oxidation state: in a salt it's usually smaller, and in an alloy it also counts how the atoms share the space.", "Our own script averages the atoms' charges, and gives any maximum of the density on a bond between two like atoms of a non-metal or metalloid to those atoms.", "Electrons between the atoms, as in an electride, count as an atom's unless the density has a maximum there."], "structure": {"cell": {"a": 11.048, "b": 3.744, "c": 9.745, "beta": 112.55}, "sites": [["Ca", "4i", 0.1001, 0, 0.3983], ["Ca", "4i", 0.2556, 0, 0.8368], ["Ni", "2a", 0, 0, 0], ["Ni", "4i", 0.4589, 0, 0.163], ["C", "2b", 0, 0.5, 0], ["C", "4i", 0.3277, 0, 0.3889], ["C", "4i", 0.3983, 0, 0.3094]], "relaxed_in": "r²SCAN", "starting_structure": "a calculated one from the Materials Project"}, "values": {"mean_charges_e": {"Ca": 1.44, "Ni": -0.21, "C": -1.02}, "charges_of_unlike_sites_e": {"Ni1": -0.11, "Ni2": -0.26, "C1": -1.34, "C2": -0.88, "C3": -1.0}, "mean_basin_volumes_Å3": {"Ca": 13.7, "Ni": 18.8, "C": 14.9}}, "ground_state": {"method": "r²SCAN", "program": "our DFT code", "energy_above_hull_meV_per_atom": 0, "magnetic_order": "none"}, "run_times": {"this_property": ["Our DFT code, r²SCAN single point with Bader charges (12 atoms, 540 k-points): 24 s on 16 vCPUs (Intel Xeon)."]}}